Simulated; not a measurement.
{"defect": "a dangling bond on Si, backed by three Si (a centre of the Pb family)", "passivant": "Cl", "place": "0.8 Å into the Si₀.₇₅Ge₀.₂₅ from interface 2, strained Si₀.₇₅Ge₀.₂₅(110) under SiO₂", "stack": "SiO₂ on strained Si₀.₇₅Ge₀.₂₅(110)", "series": ["one dangling bond's passivants (at H124, a dangling bond on Si, backed by three Si (a centre of the Pb family)) in a stack of SiO₂ on strained Si₀.₇₅Ge₀.₂₅(110), by the passivant", "Cl on the dangling bonds in a stack of SiO₂ on strained Si₀.₇₅Ge₀.₂₅(110)", "Cl, at the dangling bond that H124 leaves in a stack of SiO₂ on Si(110), and in stacks of the same bonding, by the channel's share of Ge"], "model": "The clean cell has 231 atoms and is 10.9 × 11.5 Å in the plane. It repeats 19 Å of Si₀.₇₅Ge₀.₂₅ and 12 Å of amorphous SiO₂, with no vacuum. In the plane the Si₀.₇₅Ge₀.₂₅ has r²SCAN's lattice constant of Si (a = 5.444 Å). The alloy has its share of Ge in each plane, at random, but its atoms that bond to the film's anions are all Si, and so are those that bear H. Its band edges are those of a 16-atom cell, which in r²SCAN lay within 0.06 eV (about 10% of the gap) of the mean of six random 64-atom ones. The film is one small, fully bonded network of about 2.3 g/cm³, which stands in for the glass. The channel's atoms with one, two and three bonds to O number 10, 1 and 0 at interface 1, and 10, 0 and 0 at interface 2. The cell has the bonds of a model of SiO₂ on Si(110). That is one of 48 networks that were annealed by switching bonds under a model of springs, with six H atoms on chosen sorts of site. The learned potential PET-MAD relaxed the lowest, and r²SCAN chose among eight for a low energy, a clean gap, a small field in the channel and a usual density. The cell was aged until 47 anneals and pushes with PET-MAD proposed nothing that r²SCAN put 0.01 eV lower. r²SCAN then relaxed its atoms and its period. A real interface has many local structures, and this is only one.", "method": "Plane-wave PAW DFT in our DFT code, with waves that fade out about a cutoff of 510 eV and end at 561, the one k-point (¼, ¼, ¼) and 0.01 eV of Gaussian smearing. The meta-GGA r²SCAN and the screened hybrid HSE06 each relaxed all the atoms, at a fixed lattice. The learned potential PET-MAD, which knows no charge, relaxed 10 starts of the bare defect and 40 with the passivant, and proposed their forms. Rough neutral single points, and then the relaxed states' orbitals, suggested which charges could be stable with the Fermi level between about -1.6 and 2.5 eV on HSE06's scale below. No charge past ±4 was tried, nor past ±2 in a cell that differs from the clean one only by an O atom or an added H. r²SCAN relaxed the likeliest forms, and any that were built by rule, with the charge +1, 0 or −1 when bare and 0 with the passivant. In each charge that the passivated one held, it also relaxed any new form among the lowest two that another learned potential found from those forms and 32 or more distortions. For the passivated defect that search had two rounds, whose starts and forms are counted together, repeats included. The second had more and other distortions, and handed up to twice as many forms to r²SCAN. HSE06 relaxed the lowest of them, and further starts. Each charge's lowest state was then solved again with a free spin and a search for lower electronic states. A charge counts only if it stays at the defect, and its periodic images are removed by this study's own solution of Komsa and Pasquarello's model for layered dielectrics. The single points are only of the charges that HSE06 holds. So small a cell can't show a shallow level. A layer's band edges are calculated apart, in the same functional on a k-mesh, and lined up by the potential at its inner atoms. They are the bulk material's, and lack a thin layer's confinement, though a monolayer's are those of the lone sheet. A crystal's have r²SCAN's shift from spin–orbit coupling, which nothing else has, and a glass's lie in the tails of its bands. No energy has vibrations or temperature.", "known_errors": "Against 10 measured activation energies of H₂'s reaction with dangling bonds and of the H's loss, with zero-point terms, HSE06 was 0.35 eV off on average (16% of their size). That missed our marks, but beat predicting no change between like cases. The others' mean misses were: HISS 0.36 eV (17%), r²SCAN 0.39 eV (18%). At the Si and Ge of a channel, its barriers counted from H₂ in the gas were on average 0.33 eV too low (21%), and its energies to free an H atom 0.48 eV too high (18%). Some of the measured barriers count from H₂ dissolved in the oxide, which could move that first error by 0.1 eV (6%) either way. Those are all in Si, SiGe, SiC or SiO₂, and no other material's, passivant's or step's energy was checked. r²SCAN's anharmonic X–H stretches were on average 2.6% from 12 measured ones, some of them on free surfaces. That failed our check, as it did no better between like cases than predicting no change. Against 10 measured levels of dangling bonds at Si and SiC under SiO₂, HSE06 was 0.58 eV off on average (28% of the gap). That failed our check, as it did no better between like cases than predicting no change. On Si its +1/0 levels were on average 0.31 eV too low (28%), and its 0/−1 levels 0.13 eV too high (12%). On SiC those of a C adatom over a second-layer C, which may not be the measured centre, were 2.01 eV too high (62%). Against 46 measured levels of main-group defects in bulk crystals, placed in the middle of such stacks' channels, HSE06 gave a value for 43, and was 0.13 eV off on average (7% of the gap). That missed our marks, but beat predicting no change between like cases. Against 24 measured levels of transition metals placed likewise, HSE06 was 0.18 eV off on average (13% of the gap). That passed our check. Against 9 measured levels in insulators, which are less surely assigned, HSE06 gave a value for 7, and was 0.54 eV off on average (8% of the insulator's calculated gap), mostly too low. That missed our marks, but beat predicting no change between like cases. Against 36 measured valence offsets at insulators, HSE06 was 0.73 eV off on average (36% of their size), mostly too low. That missed our marks, but beat predicting no change between like cases. HSE06's isotropic hyperfine couplings were a median of 22% from 9 measured ones. That missed our marks, but beat predicting no change between like cases. A 4×4 k-mesh moved r²SCAN's formation energies of seven defects by up to 0.03 eV (about 1%) in a stack on Si that is 12 Å wide, and a Si vacancy's by 0.18 eV (about 5%) in one of 11 Å. The search for forms had one round unless the method says two, and it can miss a lower one, above all in a glass. After one round, a harder search put some charge over 0.1 eV lower in r²SCAN in 18 of 70 random defects, by 0.55 eV on average (19% of those formation energies) and up to 1.3. After two, a third round did so in 8 of 50 others, by 0.47 eV on average (23% of those formation energies) and up to 1.0. A state with fewer than two unpaired electrons had our DFT code's light search for lower electronic states, and its standard one lowered none of 180 such states. In 139 defects, VASP's r²SCAN levels on the same structures differed by 0.02 eV on average (0.8% of the first layer's HSE06 gap). In 73 cases drawn at random, a wider search from another seed found a passivated form over 0.1 eV lower in r²SCAN for 21, by up to 3.44 eV (74% of its binding energy). In 69 cases, VASP's r²SCAN binding energy on the same structures differed by 0.03 eV on average (0.5%).", "notes": ["The stack was built round an H atom at this site, so a larger passivant may have less room than one that was there as the insulator grew.", "In each charge the search preferred forms in which the passivant stays as a cap on that atom. One with other bonds can be lower.", "Bare: At a level outside the gap of Si₀.₇₅Ge₀.₂₅, one of the two charges would in time give its carrier to those bands. It stays at the defect here, since this thin cell's gap is wider or its own atoms hold it.", "With the passivant: No other charge was run, as no form had an orbital at the defect that could take one in that range. This cell can't show a shallow level."], "conventions": "Edges, levels and orbitals count from each functional's own valence edge of Si₀.₇₅Ge₀.₂₅, where that layer comes nearest to the bare defect. A built-in field makes that edge vary with depth, which moves any energy that changes the charge. A binding energy is what it takes to remove the passivant, and a reaction energy is negative where passivation gives energy off. An energy at an edge or at mid-gap has the Fermi level there in Si₀.₇₅Ge₀.₂₅, and each defect in its lowest held charge. Atoms keep their numbers in the clean stack, added ones follow those, and z runs across the layers. Each near atom is at its periodic image nearest the defect, so a bond may cross the cell's edge. An IAO charge is an atom's charge in our DFT code's intrinsic atomic orbitals.", "band_edges_eV": {"HSE06": {"Si₀.₇₅Ge₀.₂₅": {"valence": 0.0, "conduction": 0.9}, "amorphous SiO₂": {"valence": -3.87, "conduction": 3.61}}, "HISS": {"Si₀.₇₅Ge₀.₂₅": {"valence": 0.0, "conduction": 1.16}, "amorphous SiO₂": {"valence": -4.39, "conduction": 4.16}}, "TASK": {"Si₀.₇₅Ge₀.₂₅": {"valence": 0.0, "conduction": 0.82}, "amorphous SiO₂": {"valence": -3.63, "conduction": 4.87}}, "r²SCAN": {"Si₀.₇₅Ge₀.₂₅": {"valence": 0.0, "conduction": 0.55}, "amorphous SiO₂": {"valence": -3.26, "conduction": 3.1}}, "G₀W₀ from HSE06, in the bulk crystal, on HSE06's scale, with no like correction to the defect's levels": {"known_error": "G₀W₀'s edges aren't shown to be better than the hybrids'. It has no vertex terms or vibrations, its gap of Si is 1.41 eV, or 26% over the 1.12 measured at room temperature, and a start from r²SCAN made seven crystals' gaps 6 to 15% narrower.", "Si₀.₇₅Ge₀.₂₅": {"valence": -0.55, "conduction": 0.61}}}, "binding_energy_eV": {"against a free Cl atom": {"with both in charge 0": {"HSE06": 2.9, "HISS": 3.0, "r²SCAN": 3.05}, "at the valence edge": {"HSE06": 2.9, "HISS": 2.98, "r²SCAN": 3.05}, "at mid-gap": {"HSE06": 2.9, "HISS": 3.0, "r²SCAN": 3.05}, "at the conduction edge": {"HSE06": 2.86, "HISS": 3.0, "r²SCAN": 3.05}}}, "reaction_energy_at_mid-gap_eV": {"exchanging atoms with Cl₂ molecules": {"HSE06": -1.6, "HISS": -1.79, "r²SCAN": -1.75}, "from HCl, giving off 1/2 H₂": {"HSE06": -0.62, "HISS": -0.77, "r²SCAN": -0.78}}, "effect on the gap of Si₀.₇₅Ge₀.₂₅": {"bare, it has a deep level in the gap; with the passivant, it is neutral across the gap": ["HSE06", "HISS"], "bare, it is neutral across the gap; with the passivant, it is neutral across the gap": ["r²SCAN"]}, "lowest_held_charges_as_the_Fermi_level_rises_through_that_gap": {"bare": {"HSE06": ["0", "−1"], "HISS": ["+1", "0"], "TASK": ["0", "−1"], "r²SCAN": ["0"]}, "passivated": {"HSE06": ["0"], "HISS": ["0"], "r²SCAN": ["0"]}}, "charge_transition_levels_eV": {"bare": {"+1/0": {"HSE06": -0.04, "HISS": 0.02, "TASK": -0.26, "r²SCAN": -0.23}, "0/−1": {"HSE06": 0.85, "HISS": 1.17, "TASK": 0.77, "r²SCAN": 0.62}}, "passivated": "No deep level was found."}, "agreement_of_the_functionals": {"spread_of_the_binding_energy_at_mid-gap": "0.15 eV, or 5% of HSE06's binding energy", "all_give_the_reaction_with_the_elements_one_sign": true, "all_give_one_effect_on_the_gap": false}, "bare_at_mid-gap_in_HSE06": [{"charge": "0", "net_spin_moment_mu_B": 1, "atoms": [{"atom": "Si8", "bonds_angstrom": {"Si19": 2.323, "Si4": 2.329, "Si9": 2.335}, "bond_angles_degrees": [109.1, 110.1, 116.6], "iao_charge": -0.09, "iao_charge_in_the_clean_stack": 0.01}], "largest_move_of_a_host_atom_angstrom": {"within 5 Å": 0.05, "beyond": 0.05}, "hirshfeld_spins": {"Si8": 0.55}, "hyperfine_couplings_MHz": [{"atom": "Si8", "isotope": "Si-29", "isotropic": -291.6, "principal_values": [-430.7, -222.7, -221.3]}, {"atom": "Si13", "isotope": "Si-29", "isotropic": -31.0, "principal_values": [-39.4, -27.5, -26.1]}, {"atom": "Ge17", "isotope": "Ge-73", "isotropic": -17.1, "principal_values": [-21.1, -15.4, -14.9]}, {"atom": "Si19", "isotope": "Si-29", "isotropic": 11.1, "principal_values": [9.9, 10.3, 13.0]}], "localised_orbitals": [{"eV": -0.23, "spin": "up", "filling": 1.0, "share_on_the_near_atoms": 0.58, "largest_shares": {"Si8": 0.28, "Ge35": 0.04}}, {"eV": 1.17, "spin": "down", "filling": 0.0, "share_on_the_near_atoms": 0.67, "largest_shares": {"Si8": 0.34}}], "included_correction_for_periodic_images_eV": 0.0}], "passivated_in_HSE06": [{"charge": "0", "net_spin_moment_mu_B": 0, "atoms": [{"atom": "Cl232", "bonds_angstrom": {"Si8": 2.043}, "iao_charge": -0.24}, {"atom": "Si8", "bonds_angstrom": {"Cl232": 2.043, "Si4": 2.324, "Si19": 2.34, "Si9": 2.342}, "bond_angles_degrees": [98.9, 106.3, 107.8, 109.7, 112.2, 120.2], "iao_charge": 0.21, "iao_charge_in_the_clean_stack": 0.01}], "new_bonds_angstrom": {"Si8–Cl232": 2.04}, "largest_move_of_a_host_atom_angstrom": {"within 5 Å": 0.39, "beyond": 0.42}, "included_correction_for_periodic_images_eV": 0.0, "near_atoms_angstrom": {"Cl232": [0.61, 0.1, -0.81], "Si8": [-0.61, -0.1, 0.81], "Si4": [-1.75, 1.92, 0.64], "Si19": [0.77, -0.07, 2.69], "Si9": [-1.77, -2.12, 0.59], "O192": [-1.99, -0.22, -2.18], "O216": [-2.39, 2.04, -0.88], "O200": [2.56, -1.99, -0.58], "O219": [2.71, 1.89, -0.66], "O169": [0.8, -2.22, -2.57], "O184": [-2.63, -2.31, -0.8], "Si152": [-2.48, 1.31, -2.32], "O196": [0.89, 2.41, -2.63], "Si135": [1.84, 2.98, -1.45], "Si144": [1.75, -3.02, -1.52], "O173": [0.91, 3.77, -0.4], "Si13": [-3.23, 1.89, 2.5], "Ge17": [-3.19, -2.03, 2.53], "O208": [2.27, -0.63, -4.0]}}], "higher_forms_with_the_passivant": {"charge 0": {"r²SCAN": [{"eV_higher": 0.89, "net_spin_moment_mu_B": 0, "new_bonds_angstrom": {"Si8–Cl232": 2.06, "Si11–O200": 1.63, "Si12–Si144": 2.4}, "broken_bonds_angstrom": {"Si11–Si12": 3.07, "Si144–O200": 3.34}}, {"eV_higher": 1.09, "net_spin_moment_mu_B": 0, "new_bonds_angstrom": {"Si6–Si135": 2.37, "Si8–Cl232": 2.07, "Si11–O219": 1.62}, "broken_bonds_angstrom": {"Si6–Si11": 3.08, "Si135–O219": 3.31}}]}}, "run_times": ["r²SCAN relaxation in our DFT code, 10 runs (230 to 231 atoms): 51 to 299 s each on 16 vCPUs (AMD EPYC, AMD EPYC 9755, Intel Xeon).", "search of the defect's forms with the learned potential PET-MAD, 3 runs (230 to 231 atoms): 148 to 262 s each on 16 vCPUs (AMD EPYC).", "r²SCAN single point with a search for lower states in our DFT code, 5 runs (230 to 231 atoms): 142 to 270 s each on 16 vCPUs (AMD EPYC, Intel Xeon).", "r²SCAN rough single points on the proposed forms in our DFT code, 2 runs (230 to 231 atoms): 58 to 88 s each on 16 vCPUs (AMD EPYC).", "HSE06 relaxation in our DFT code, 2 runs (231 atoms): 279 to 294 s each on 16 vCPUs (AMD EPYC).", "HSE06 single point with a search for lower states in our DFT code, 4 runs (230 to 231 atoms): 31 to 38 s each on one H200.", "HSE06 relaxation in our DFT code, 3 runs (230 atoms): 19 to 24 s each on one H200.", "HISS single point with a search for lower states in our DFT code, 4 runs (230 to 231 atoms): 48 to 65 s each on one H200.", "TASK single point with a search for lower states in our DFT code, 4 runs (230 to 231 atoms): 124 to 310 s each on 16 vCPUs (AMD EPYC, Intel Xeon).", "relaxations with a learned potential, and not DFT, 2 runs (231 atoms): 5 to 9 s each on one shared H100.", "HSE06 single point with a search for lower states in our DFT code (231 atoms): 662 s on 32 vCPUs (AMD EPYC).", "HISS single point with a search for lower states in our DFT code (231 atoms): 786 s on 32 vCPUs (AMD EPYC)."]}